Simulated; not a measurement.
{"material": "amorphous SiO₂/largely crystalline HfO₂ with an oxide layer of 75% Lu and 25% La", "family": "dipole layers between amorphous silica and largely crystalline hafnia", "design": {"dopant": "La", "codopant": "Lu", "share": 75}, "added_cations_1e14_per_cm2": {"La": 1.81, "Lu": 5.44}, "method": "Learned potentials made this structure. NEP89 quenched the two films, and PET-MAD relaxed them, and then, with every mass set to 25 u, melted the middle of the stack at 5000 K, held it at 3200 K for 4.5 ps, cooled it to 1400 K in 9 ps and then to 100 K, and relaxed it. r²SCAN at 500 eV (PAW, Γ point, dipole correction) then relaxed it for up to 12 steps, towards 0.12 eV/Å. Atoms tagged 0 stayed where the potentials put them, and those tagged 2 moved as one body. The undoped stacks' and crystalline oxides' values were calculated beforehand in the DFT code, with the same PAW files. A threshold shift is the vacuum step of a blank, which is the same stack with a layer of HfO₂, less this stack's.", "check_against_measurements": "This method missed its check: for six elements, differences between mean shifts were 0.32 V off, where 0.25 was allowed and predicting no change gives 0.44. That supports a large change's direction, and not its size. The other quantities are unchecked. No measured shift was compared for Lu.", "limits": "There is no silicon channel, gate metal or fixed charge, and the layer was put at the interface by hand. The potentials have no explicit long-range electrostatics. PET-MAD's energies favour large dipoles more than r²SCAN's do, so it probably exaggerates differences between layers. The slab's free faces can set its gap. The melt's height is fixed by an assumed volume for each oxide, which the added thickness mostly repeats.", "note": "This is one small glass. Its step scatters from glass to glass by 0.6 to 1.2 V, depending on the layer, so only the mean of many is a prediction. A state's shares are as the DFT code divides it among the atoms, and another division would give other shares.", "zero_of_the_shifts": "The blank only adds HfO₂ to HfO₂, which should shift nothing, yet its vacuum step lies 0.26 ± 0.05 V from that of the stack with no layer, for an unknown cause. So the zero of these shifts is unsure by about that much, and those from the blank were mostly more negative than the measured ones.", "threshold_shift_of_all_cells_V": {"mean": -0.294, "standard_error": 0.073, "cells": 128, "mean_from_the_stack_with_no_layer": -0.029}, "r2SCAN": {"vacuum_step_hafnia_less_silica_eV": 0.069, "slab_gap_eV": 3.031, "highest_filled_state_shares": {"O": 0.89, "Si": 0.0, "Hf": 0.02, "Lu": 0.09, "La": 0.0}, "lowest_empty_state_shares": {"O": 0.56, "Si": 0.41, "Hf": 0.0, "Lu": 0.02, "La": 0.0}, "threshold_shift_V": -1.439, "largest_force_left_eV_per_angstrom": 1.449, "dopants": {"La": {"effective_coordination_number": 6.13, "oxygen_bond_angstrom": 2.487, "share_of_its_oxygens_on_Si": 0.42, "share_of_its_oxygens_on_Hf": 0.5}, "Lu": {"effective_coordination_number": 4.99, "oxygen_bond_angstrom": 2.188, "share_of_its_oxygens_on_Si": 0.36, "share_of_its_oxygens_on_Hf": 0.56}}, "Si_O_Si_bridges": 43, "oxygens_on_one_Si": 9, "O_O_bonds": 0}, "structure_from_the_learned_potentials": {"cell_angstrom": [10.5, 10.5, 29.0], "elements": "O O Si O O O O Si Si O O Si O O O Si O O Si Si Si O O Si O O O Si O O Si Si O O O O O Si Si O O O Si Si O O Si O O Si O O O O O O O O O Si O Si Si O O O O Si Si O O Si Hf O O O Hf Hf O O O Hf O Hf O Hf Hf O O Hf Hf O O O O Hf O O O O Hf Hf O Hf Hf O O O O O O O O O Hf Hf Hf Hf O O O O O Hf O O Hf O O O O Hf O O O Hf Hf O O O Hf O O O O Lu O O O O O O Lu Lu Lu O O Lu O La O O Lu La", "tags": "10001011101011000110110111110011001110110101000100010101111001010000100011221212111121222222212221121212211211221112122212211111111212221122122111111111111111111111", "positions_angstrom": [[9.526, 1.932, 10.995], [0.514, 7.755, 7.923], [7.578, 5.099, 5.961], [5.448, 2.96, 7.316], [9.88, 9.784, 10.524], [6.96, 9.418, 5.744], [9.86, 7.303, 11.905], [9.564, 2.868, 12.399], [2.617, 0.51, 9.401], [1.35, 4.02, 5.377], [3.304, 9.627, 13.239], [0.034, 3.964, 6.361], [1.203, 1.234, 9.673], [5.893, 6.796, 12.654], [3.249, 5.728, 5.607], [6.077, 6.374, 8.215], [7.47, 6.648, 5.388], [9.994, 6.003, 9.755], [10.153, 0.83, 10.027], [3.808, 7.034, 6.371], [5.49, 3.178, 10.833], [0.45, 2.528, 13.156], [5.039, 7.69, 5.542], [8.4, 8.853, 14.376], [1.341, 5.604, 11.714], [8.618, 9.357, 12.81], [6.643, 2.3, 9.972], [5.555, 5.955, 11.323], [6.71, 7.757, 7.648], [0.316, 5.029, 7.553], [6.522, 0.767, 9.608], [2.331, 9.344, 12.024], [4.504, 6.445, 7.745], [2.979, 3.756, 7.448], [8.065, 10.202, 15.191], [3.007, 10.436, 10.896], [1.751, 9.354, 16.261], [4.164, 3.02, 8.272], [10.233, 5.799, 11.36], [9.882, 8.454, 14.905], [4.05, 3.232, 5.124], [2.045, 6.173, 9.273], [5.555, 2.891, 5.709], [9.892, 8.933, 11.923], [9.461, 0.794, 8.555], [3.743, 1.508, 8.681], [9.966, 0.881, 7.026], [6.201, 10.214, 10.689], [0.534, 10.145, 6.713], [2.902, 4.169, 5.857], [2.411, 9.718, 8.452], [6.127, 6.419, 9.846], [6.595, 4.036, 5.197], [4.715, 2.208, 11.794], [0.008, 2.388, 6.749], [7.457, 7.574, 14.537], [6.149, 4.456, 11.538], [3.931, 5.88, 11.213], [2.393, 7.964, 11.196], [0.559, 6.25, 8.564], [9.084, 4.483, 5.796], [5.97, 6.891, 14.345], [1.488, 8.949, 7.367], [4.546, 3.776, 9.627], [8.576, 0.774, 6.216], [6.12, 1.372, 5.534], [6.996, 5.216, 7.497], [7.029, 0.372, 6.47], [2.476, 6.392, 10.83], [2.605, 8.134, 6.481], [6.599, 0.377, 8.094], [6.583, 7.89, 6.024], [1.86, 5.687, 18.297], [2.999, 9.157, 20.15], [6.562, 5.629, 23.868], [1.643, 0.381, 22.062], [4.348, 3.734, 19.714], [2.754, 9.128, 22.343], [6.067, 2.485, 16.522], [9.42, 3.879, 21.863], [1.823, 5.629, 16.331], [9.688, 3.743, 16.485], [0.489, 7.336, 17.986], [9.719, 3.851, 19.817], [4.12, 2.131, 23.832], [1.676, 9.17, 18.27], [0.168, 0.377, 23.449], [4.173, 0.382, 21.868], [9.368, 2.13, 23.823], [2.757, 2.13, 22.352], [8.004, 5.628, 22.34], [9.367, 5.633, 23.819], [6.564, 9.124, 23.868], [3.09, 2.118, 20.168], [1.311, 2.129, 23.876], [5.419, 0.375, 23.452], [4.17, 3.878, 21.868], [0.29, 2.124, 19.888], [8.075, 0.308, 18.337], [6.889, 3.876, 22.061], [4.289, 7.526, 19.762], [5.417, 7.376, 23.446], [0.302, 0.33, 17.981], [5.418, 3.877, 23.453], [8.006, 2.128, 22.345], [8.249, 5.652, 20.095], [3.358, 5.622, 20.104], [1.64, 3.879, 22.062], [5.781, 4.484, 18.472], [5.541, 9.177, 20.184], [9.418, 7.377, 21.856], [6.89, 0.377, 22.058], [0.294, 9.146, 19.868], [8.758, 5.62, 16.754], [7.117, 2.092, 18.175], [0.165, 3.878, 23.451], [6.937, 9.069, 18.726], [2.754, 5.63, 22.346], [1.31, 5.631, 23.87], [9.422, 0.382, 21.861], [8.356, 7.641, 18.254], [4.168, 7.376, 21.862], [6.563, 2.125, 23.872], [4.351, 0.328, 19.629], [8.276, 2.131, 20.216], [0.426, 4.023, 18.116], [9.602, 0.412, 19.726], [5.558, 2.017, 19.498], [3.159, 3.892, 18.09], [3.551, 3.231, 14.902], [2.979, 0.338, 18.143], [0.165, 7.378, 23.443], [8.286, 9.153, 20.285], [1.637, 7.379, 22.051], [4.12, 9.126, 23.818], [8.004, 9.127, 22.338], [7.393, 5.753, 18.238], [5.516, 10.258, 17.873], [6.888, 7.378, 22.05], [1.312, 9.125, 23.868], [9.753, 7.413, 19.732], [9.369, 9.129, 23.813], [4.118, 5.631, 23.823], [0.387, 5.673, 19.949], [4.911, 7.939, 14.939], [10.447, 6.698, 15.906], [8.258, 2.493, 13.251], [5.5, 0.472, 14.272], [0.803, 9.508, 12.554], [10.282, 4.782, 14.899], [9.503, 4.476, 11.891], [8.68, 2.056, 16.301], [4.9, 0.253, 12.359], [1.697, 2.132, 18.244], [1.624, 3.711, 14.485], [5.886, 7.2, 18.544], [3.028, 7.477, 18.217], [7.155, 1.631, 14.801], [8.341, 3.735, 18.269], [4.132, 9.818, 15.752], [0.903, 2.469, 16.105], [5.876, 5.5, 15.15], [4.706, 4.131, 16.246], [10.488, 0.305, 15.596]]}, "structure_after_r2SCAN": {"cell_angstrom": [10.5, 10.5, 29.0], "elements": "O O Si O O O O Si Si O O Si O O O Si O O Si Si Si O O Si O O O Si O O Si Si O O O O O Si Si O O O Si Si O O Si O O Si O O O O O O O O O Si O Si Si O O O O Si Si O O Si Hf O O O Hf Hf O O O Hf O Hf O Hf Hf O O Hf Hf O O O O Hf O O O O Hf Hf O Hf Hf O O O O O O O O O Hf Hf Hf Hf O O O O O Hf O O Hf O O O O Hf O O O Hf Hf O O O Hf O O O O Lu O O O O O O Lu Lu Lu O O Lu O La O O Lu La", "tags": "10001011101011000110110111110011001110110101000100010101111001010000100011221212111121222222212221121212211211221112122212211111111212221122122111111111111111111111", "positions_angstrom": [[9.562, 1.992, 10.88], [0.514, 7.755, 7.923], [7.578, 5.099, 5.961], [5.448, 2.96, 7.316], [10.151, 9.806, 10.454], [6.96, 9.418, 5.744], [9.974, 7.409, 11.948], [9.425, 2.946, 12.254], [2.651, 0.515, 9.384], [1.35, 4.02, 5.377], [3.634, 9.358, 13.04], [0.034, 3.964, 6.361], [1.265, 1.306, 9.621], [6.151, 6.86, 12.564], [3.249, 5.728, 5.607], [6.077, 6.374, 8.215], [7.47, 6.648, 5.388], [10.031, 6.086, 9.787], [10.239, 0.866, 9.986], [3.808, 7.034, 6.371], [5.569, 3.185, 10.764], [0.235, 2.593, 13.151], [5.039, 7.69, 5.542], [8.463, 9.472, 14.237], [1.409, 5.597, 11.683], [8.788, 9.675, 12.62], [6.749, 2.424, 9.835], [5.638, 5.98, 11.318], [6.71, 7.757, 7.648], [0.316, 5.029, 7.553], [6.809, 0.864, 9.572], [2.518, 9.286, 11.925], [4.504, 6.445, 7.745], [2.979, 3.756, 7.448], [8.188, 10.905, 14.922], [3.105, 10.445, 10.847], [1.9, 9.828, 15.866], [4.164, 3.02, 8.272], [10.28, 5.9, 11.39], [9.906, 9.077, 14.796], [4.05, 3.232, 5.124], [2.067, 6.104, 9.224], [5.555, 2.891, 5.709], [10.081, 9.045, 11.906], [9.461, 0.794, 8.555], [3.743, 1.508, 8.681], [9.966, 0.881, 7.026], [6.628, 10.327, 10.692], [0.534, 10.145, 6.713], [2.902, 4.169, 5.857], [2.411, 9.718, 8.452], [6.178, 6.416, 9.827], [6.595, 4.036, 5.197], [4.844, 2.096, 11.636], [0.008, 2.388, 6.749], [7.28, 8.398, 14.409], [6.155, 4.463, 11.53], [4.008, 5.979, 11.207], [2.368, 7.972, 10.995], [0.559, 6.25, 8.564], [9.084, 4.483, 5.796], [6.274, 7.088, 14.232], [1.488, 8.949, 7.367], [4.554, 3.798, 9.614], [8.576, 0.774, 6.216], [6.12, 1.372, 5.534], [6.996, 5.216, 7.497], [7.029, 0.372, 6.47], [2.54, 6.385, 10.756], [2.605, 8.134, 6.481], [6.599, 0.377, 8.094], [6.583, 7.89, 6.024], [2.271, 6.445, 18.021], [3.328, 9.959, 19.728], [6.922, 6.453, 23.412], [2.003, 1.205, 21.606], [4.758, 4.461, 19.31], [3.114, 9.952, 21.888], [6.034, 3.34, 16.245], [9.78, 4.703, 21.407], [2.519, 6.483, 16.095], [10.056, 4.561, 16.01], [0.89, 8.066, 17.683], [10.079, 4.693, 19.36], [4.48, 2.955, 23.376], [1.932, 9.974, 17.941], [0.527, 1.201, 22.993], [4.533, 1.205, 21.412], [9.728, 2.954, 23.367], [3.117, 2.954, 21.896], [8.364, 6.452, 21.884], [9.727, 6.457, 23.363], [6.923, 9.948, 23.412], [3.425, 2.893, 19.722], [1.671, 2.953, 23.42], [5.778, 1.199, 22.997], [4.53, 4.702, 21.412], [0.603, 2.929, 19.414], [8.227, 1.224, 17.907], [7.249, 4.7, 21.605], [4.7, 8.355, 19.313], [5.777, 8.2, 22.99], [0.538, 1.101, 17.549], [5.778, 4.701, 22.998], [8.366, 2.952, 21.889], [8.614, 6.499, 19.57], [3.756, 6.437, 19.63], [2.0, 4.703, 21.606], [6.318, 5.172, 18.238], [5.916, 9.98, 19.769], [9.777, 8.201, 21.4], [7.25, 1.201, 21.602], [0.583, 9.964, 19.473], [9.367, 6.499, 16.293], [7.362, 3.148, 17.723], [0.525, 4.702, 22.995], [7.274, 9.89, 18.248], [3.114, 6.454, 21.89], [1.67, 6.455, 23.414], [9.782, 1.206, 21.405], [8.697, 8.476, 17.776], [4.528, 8.2, 21.406], [6.922, 2.949, 23.416], [4.652, 1.076, 19.155], [8.603, 3.025, 19.754], [0.826, 4.864, 17.651], [9.829, 1.264, 19.268], [5.879, 2.719, 19.065], [3.547, 4.623, 17.705], [3.774, 4.365, 14.172], [3.212, 1.095, 17.684], [0.525, 8.202, 22.987], [8.613, 9.984, 19.816], [1.997, 8.203, 21.595], [4.48, 9.95, 23.362], [8.364, 9.951, 21.882], [7.803, 6.578, 17.63], [5.633, 10.725, 17.397], [7.248, 8.202, 21.595], [1.672, 9.949, 23.412], [10.066, 8.196, 19.301], [9.729, 9.953, 23.357], [4.478, 6.455, 23.367], [0.747, 6.446, 19.613], [4.82, 7.458, 14.898], [11.161, 7.548, 15.544], [7.989, 2.652, 12.864], [5.52, 0.66, 14.205], [1.03, 9.539, 12.535], [10.91, 5.566, 14.456], [9.515, 4.576, 11.857], [8.799, 2.987, 15.785], [5.171, 0.172, 12.284], [2.019, 2.917, 17.809], [1.778, 4.142, 13.787], [6.238, 7.944, 18.052], [3.429, 8.383, 17.786], [6.984, 2.189, 14.653], [8.764, 4.623, 17.751], [4.293, 9.618, 15.598], [1.205, 3.175, 15.667], [6.791, 5.826, 15.139], [4.657, 5.199, 15.753], [10.573, 1.034, 15.257]]}, "run_times": ["melt and quench of 2 cells with the learned potential PET-MAD, 64 runs (164 atoms): 2,063 to 4,478 s each on 4 vCPUs (AMD EPYC, Intel Xeon).", "r²SCAN relaxation, 128 runs (164 atoms): 134 to 1,118 s each on 16 vCPUs (AMD EPYC, Intel Xeon).", "HSE06 single point, 4 runs (164 atoms): 460 to 933 s each on 16 vCPUs (AMD EPYC, Intel Xeon)."]}